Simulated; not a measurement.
{"formula": "Ni(HSeO3)2·4H2O", "space_group": "C2/c", "property": "effective masses", "method": {"name": "r²SCAN+U+rVV10 without spin–orbit coupling or phonons, as the bare bands' conductivity masses, averaged over each edge's carriers at 300 K", "program": "The DFT code and BoltzTraP2 26.3.1"}, "notes": ["A carrier's mass is the harmonic mean over directions.", "The distance to the next band is the least at one k-point, among the states within 0.1 eV of the edge.", "The moments are held in their order, which a real crystal may have lost at 300 K. Another order, even of nearly the same energy, can halve or double a heavy mass.", "These masses can depend strongly on the U, and with the same U two codes differed by a quarter in one of our tests. Real carriers in such a crystal may hop as small polarons, which are left out.", "Coordinates of k are in the reciprocal axes of the conventional cell.", "The remaining notes are on the crystal's structure and ground state.", "In our tests on oxides of divalent Mn or Ni, the gap in r²SCAN with a U was mostly too narrow, by up to 1.8 eV.", "r²SCAN+U+rVV10 can choose the wrong magnetic order, or give one to a crystal that really has none."], "caution": "Some of these results are doubtful; see the notes after them.", "structure": {"cell": {"a": 14.438, "b": 7.378, "c": 10.878, "beta": 126.67}, "sites": [["Ni", "4e", 0, 0.0315, 0.25], ["H", "8f", 0.0598, 0.3802, 0.3343], ["H", "8f", 0.0619, 0.3178, 0.8333], ["H", "8f", 0.175, 0.4315, 0.0659], ["H", "8f", 0.1812, 0.2293, 0.23], ["H", "8f", 0.2315, 0.4871, 0.9845], ["Se", "8f", 0.1346, 0.1327, 0.6087], ["O", "4e", 0, 0.3033, 0.25], ["O", "4e", 0, 0.7587, 0.25], ["O", "8f", 0.1102, 0.0421, 0.1855], ["O", "8f", 0.1408, 0.0302, 0.4762], ["O", "8f", 0.1565, 0.4689, 0.9671], ["O", "8f", 0.2138, 0.3548, 0.2433]], "relaxed_in": "r²SCAN+U+rVV10 (U = 2.4 eV on Ni)", "starting_structure": "a calculated one from the Materials Project"}, "values": {"electron_mass_mₑ": 11, "electron_masses_by_direction_mₑ": {"normal to the bc plane": 5.7, "along b": 13, "along c": 33}, "electron_density_of_states_mass_mₑ": 9.8, "effective_density_of_conduction_states_at_300_K_per_cm3": 7.6e+20, "conduction_bottom_at": "near k = (0, 0.37, 0)", "distance_to_the_next_conduction_band_of_its_spin_eV": 0.24, "hole_mass_mₑ": 12, "hole_masses_by_direction_mₑ": {"at 8° from c": 6.3, "at 8° from the normal to the bc plane": 16, "along b": 37}, "hole_density_of_states_mass_mₑ": 8.2, "effective_density_of_valence_states_at_300_K_per_cm3": 5.9e+20, "valence_top_at": "zone-boundary point k = (1, 0, 0)", "distance_to_the_next_valence_band_of_its_spin_eV": 0.06}, "ground_state": {"method": "r²SCAN+U+rVV10", "program": "dft", "energy_above_hull_meV_per_atom": 2, "magnetic_order": "antiferromagnetic"}, "notes_on_the_results": {"on_the_method": {"known_error": "We have no test on magnets or on bands as narrow as its electrons' and holes', whose masses depend strongly on the functional and the U, and whose real carriers often hop as small polarons."}}, "run_times": {"this_property": ["r²SCAN+U+rVV10 single point with band energies, 4 runs (46 atoms, 96 k-points, spin-polarised): from 70 s (bands at 37 k-points) to 4.2 min (bands at 320 k-points) on 16 vCPUs (AMD EPYC), summing to 12 min.", "BoltzTraP2, band interpolation and Boltzmann transport (46 atoms, 20 bands, 224 irreducible k-points): 6 s on 4 vCPUs (AMD EPYC).", "Together these used 3.2 vCPU-hours."]}}